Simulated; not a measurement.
{"formula": "BaDy2CoO5", "space_group": "Pnma", "property": "relaxed structure and formation energy", "method": {"name": "r²SCAN+U (U = 2.3 eV on Co)", "program": "our DFT code", "known_error": "On oxides and halides with a U in our tests, it missed measured formation enthalpies by 0.03 eV per atom and volumes by 1% on average. Its competing phases and elements may have used any of our builds. Put on one zero, their energies agreed within 0.13 meV per atom in nine of ten, but about one magnetic run in fifty ended in another state."}, "notes": ["A learned potential took the relaxation's first steps, and DFT finished it. No distortion of lower symmetry was looked for, except any that an order of spins or orbitals brings, so the crystal may be unstable against one.", "The hull is built from a list of measured and predicted phases of these elements, in the same method. Most of those were relaxed by a learned potential and then loosely by DFT, which in a few left the potential's cell as it was.", "The energies of the metals with a U, and of O₂, F₂ and Cl₂, each have a shift that is fitted to measured formation enthalpies.", "A label such as Dy1 counts that element's sites, in the structure's order.", "The formation energy is relative to bcc Ba, hcp Dy (taken without spin, though weak 5d moments would lower that metal by about 20 meV per atom in r²SCAN with 4f frozen), Co's fitted energy and O₂'s fitted energy.", "Dy is calculated as trivalent, with its 4f electrons held in the core, so their moment and levels are left out. Its PAW file is pslibrary's, regenerated with an added f projector that was set by agreement with VASP.", "Holding 4f in the core leaves false steps in formation energy from one lanthanide to the next. In our tests against measurement, and relative to La₂O₃, the sesquioxides in plain r²SCAN are bound too weakly by 0.4 eV for each Pr, 0.25 for Nd and 0.1 for Sm, and too strongly by up to 0.1 for Tb to Er and 0.2 for Tm. Gd's and Lu's, with 4f in the valence, are 0.15 and 0.2 too weak on that scale. The steps are smaller in alloys. The energy above the hull mostly cancels these steps. A frozen 4f shell overstates the lanthanides' contraction. In our r²SCAN tests against measured cells, insulators' volumes were typically 2% too large with Pr or Nd and 1 to 2% too small with Dy to Tm, against 0.5% too large with Y, La or Lu.", "Its gap is called direct or indirect in the zone of the magnetic cell, which is twice as large as the crystal's primitive cell and folds its bands.", "In our tests on oxides, the gap in r²SCAN with a U missed measured ones by 0.5 eV on average, and was about as often too wide as too narrow.", "r²SCAN+U can choose the wrong magnetic order, or give one to a crystal that really has none."], "caution": "Some of these results are doubtful; see the notes after them.", "structure": {"cell": {"a": 12.277, "b": 5.713, "c": 7.062}, "sites": [["Ba", "4c", 0.099, 0.25, 0.0786], ["Dy", "4c", 0.2082, 0.25, 0.6208], ["Dy", "4c", 0.4256, 0.25, 0.9013], ["Co", "4c", 0.3469, 0.25, 0.307], ["O", "4c", 0.3981, 0.25, 0.5756], ["O", "8d", 0.0654, 0.5037, 0.6672], ["O", "8d", 0.2248, 0.0016, 0.3608]], "relaxed_in": "r²SCAN+U (U = 2.3 eV on Co)", "before_relaxation": {"source": "a calculated one from the Materials Project", "space_group": "Pnma", "cell": {"a": 12.235, "b": 5.694, "c": 7.031}, "sites": [["Ba", "4c", 0.1003, 0.25, 0.0778], ["Dy", "4c", 0.2081, 0.25, 0.6191], ["Dy", "4c", 0.4252, 0.25, 0.9022], ["Co", "4c", 0.3473, 0.25, 0.3072], ["O", "4c", 0.3973, 0.25, 0.5749], ["O", "8d", 0.0656, 0.5043, 0.6672], ["O", "8d", 0.2252, 0.0022, 0.3603]]}}, "values": {"formation_energy_eV_per_atom": -3.181, "energy_above_hull_meV_per_atom": 0, "band_gap_eV": 2.9, "gap_is_direct": false, "least_direct_gap_eV": 2.92, "density_g_per_cm3": 8.06, "volume_Å3_per_atom": 13.76, "magnetic_order_without_4f_moments": "antiferromagnetic", "kind_of_order_is_decided_in_this_method": true, "net_moment_without_4f_moments_μB_per_formula_unit": 0.0, "dimensions_of_bonding": 3, "is_polar": false, "nearest_neighbours_Å": {"Co–O": 2.0, "Dy–O": 2.3, "Ba–O": 2.7}, "neighbours": {"Ba": "11 O at 2.70 to 3.27 Å and 1 Co at 3.20 Å", "Dy1 and Dy2": "7 O at 2.30 to 2.37 Å and 1 Co at 2.79 to 3.02 Å", "Co": "5 O (1 at 2.00, 2 at 2.03 and 2 at 2.10 Å) and 2 Dy at 2.79 and 3.02 Å [CoO₅ square pyramid]", "O1": "1 Co at 2.00 Å, 2 Dy at 2.32 and 2.35 Å and 3 Ba (1 at 2.70 and 2 at 2.86 Å)", "O2 and O3": "1 Co at 2.03 to 2.10 Å, 3 Dy at 2.30 to 2.37 Å and 2 Ba at 2.89 to 3.27 Å"}, "shortest_distances_of_other_pairs_Å": {"Dy–Dy": 3.32, "Ba–Dy": 3.5, "Ba–Ba": 3.91}, "lowest_mixture_of_other_formulas": [{"formula": "Dy2O3", "space_group": "Ia-3", "share_of_atoms": 0.556, "formation_energy_eV_per_atom": -4.0, "structure_is_from": "the Materials Project"}, {"formula": "BaCoO2", "space_group": "P3_121", "share_of_atoms": 0.444, "formation_energy_eV_per_atom": -2.089, "structure_is_from": "the Materials Project"}], "energy_above_that_mixture_meV_per_atom": -30}, "measured": ["Measured on BaDy2CoO5 (Immm): volume 13.93 Å³/atom (diffraction)."], "notes_on_the_results": {"notes": ["Through its 11 O, Ba shares faces with 2 Ba, 6 Dy and 3 Co, edges with 3 Dy and 1 Co, and corners with 6 Ba and 5 Dy. Through its 7 O, Dy1 shares faces with 3 Ba, 1 Dy and 1 Co, edges with 1 Ba, 3 Dy and 2 Co, and corners with 3 Ba and 4 Dy. Through its 7 O, Dy2 shares faces with 3 Ba and 1 Dy, edges with 2 Ba, 5 Dy and 1 Co, and corners with 2 Ba and 5 Co. Through its 5 O, Co shares faces with 3 Ba and 1 Dy, edges with 1 Ba and 3 Dy, and corners with 5 Dy.", "Another structure of this formula, a measured one (COD 2002135) in space group Immm, lies 12 meV per atom above the crystal.", "The relaxed crystal is itself among the listed phases, one from the Materials Project, and the Materials Project or the COD lists a sample in its space group.", "Occupations of the d shells' natural orbitals, out of 1 for each spin, with U = 2.3 eV on Co: Co, majority 1.00 × 2, 0.99 × 2, 0.98 and minority 0.98 × 2, 0.16, 0.12, 0.07.", "The electrons with a U may settle in several states, and this is the lowest that a search found in this cell."]}, "run_times": {"relaxation_and_ground_state": ["The learned potential PET-OMat, first guess at the structure, which DFT may not use (36 atoms): 7 s on 4 vCPUs (Intel Xeon).", "Our DFT code, r²SCAN+U single point, 26 runs (spin-polarised): from 16 s (36 atoms, 24 k-points, light settings) to 96 s (72 atoms, 48 k-points) on 16 vCPUs, summing to 15 min.", "Our DFT code, r²SCAN+U single point (36 atoms, 24 k-points, light settings): 24 s on 4 vCPUs (AMD EPYC).", "Our DFT code, r²SCAN+U search for the lowest filling of the orbitals (36 atoms, 6 k-points, spin-polarised, light settings): 7.0 min on 4 vCPUs (AMD EPYC).", "Our DFT code, r²SCAN+U search for the lowest filling of the orbitals (72 atoms, 4 k-points, spin-polarised, light settings): 40 s on 16 vCPUs (AMD EPYC).", "Our DFT code, r²SCAN+U relaxation (36 atoms, 24 k-points, spin-polarised, 5 steps): 41 s on 16 vCPUs (Intel Xeon).", "Our DFT code, r²SCAN+U single point with band energies, 2 runs (72 atoms, 48 k-points, spin-polarised): 2.0 min (bands at 20 k-points) and 3.9 min (bands at 55 k-points) on 16 vCPUs (AMD EPYC).", "Together these used 6.3 vCPU-hours."]}}